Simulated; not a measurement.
{"formula": "CaNbO3", "space_group": "Pnma", "property": "thermal expansion", "method": {"name": "the quasi-harmonic approximation to first order (Grüneisen's relation), by finite displacements in r²SCAN", "program": "The DFT code for the forces and stresses, with our own scripts for the phonons and their sums", "known_error": "In our test of r²SCAN on 24 metals, mostly elements, the mean coefficient near 300 K was typically 10% from the measured one, and nine in ten were within 27%, while along an axis r²SCAN and PBEsol differed by up to 7 × 10⁻⁶/K in seven metals, and by 17 in a layered one."}, "notes": ["The phonons are frozen waves at one special wavevector, in a supercell of 40 atoms, with the crystal pulled and pushed by up to 0.8%.", "The modes and the stiffness are kept as at 0 K, so above 300 K a real crystal's coefficient usually rises further than these do.", "The full quasi-harmonic approximation, which lets the crystal soften as it swells and here, as a simplification, takes each frequency as a straight line in the strain, is no surer than the first order.", "In our test, a finer set of wavevectors typically moved the Grüneisen parameter of a group of modes by under 0.1, but by up to 0.4, and its mean frequency by up to 6%.", "The listed modes are at the volume of 0 K, and their Grüneisen parameters are for pressure from all sides. A single mode's is less sure than a group's, above all at a low frequency.", "In a metal the axes are much less sure than their mean.", "Left out are defects, melting and other changes of phase, and any anharmonicity beyond the modes' shift with strain.", "A mean coefficient is over the directions, and at one temperature unless a range is named. The bulk moduli are Reuss's bound. Those at 0 and 300 K are the static lattice's at those temperatures' volumes, so they have only the softening that comes from swelling. The modes are grouped by frequency, and their Grüneisen parameters are weighted by heat capacity. Those, the thermal pressures and any compliances are at the volume of 0 K with zero-point motion, and the mean coefficient is the thermal pressure over three times the modulus there.", "Wavevectors q are in the reciprocal axes of the conventional cell."], "values": {"mean_linear_expansion_at_300_K_1e-6_per_K": 8.3, "expansion_by_axis_at_300_K_1e-6_per_K": {"a": 0.7, "b": 11.1, "c": 13.1}, "thermal_pressure_by_axis_at_300_K_MPa_per_K": {"a": 3.4, "b": 5.0, "c": 4.6}, "compliances_at_0_K_per_TPa": {"S11": 5.64, "S22": 3.59, "S33": 5.76, "S12": -0.99, "S13": -2.94, "S23": -0.72}, "mean_linear_expansion_by_temperature_1e-6_per_K": {"100 K": 3.6, "200 K": 6.8, "300 K": 8.3, "400 K": 9.0, "500 K": 9.4, "700 K": 9.8, "1000 K": 10.0, "1300 K": 10.1}, "mean_linear_expansion_from_300_to_1000_K_1e-6_per_K": 9.6, "fully_quasi_harmonic_expansion_at_300_K_1e-6_per_K": 8.7, "mean_gruneisen_parameter_at_300_K": 1.59, "mean_frequency_by_third_of_the_modes_cm-1": {"lowest": 157, "middle": 294, "highest": 503}, "gruneisen_parameter_by_third_of_the_modes": {"lowest": 1.9, "middle": 1.4, "highest": 1.4}, "part_of_mean_expansion_by_third_of_the_modes_1e-6_per_K": {"lowest": 3.8, "middle": 2.6, "highest": 1.9}, "thermal_pressure_at_300_K_MPa_per_K": 4.4, "zero_point_swelling_percent_of_volume": 0.67, "volume_at_300_K_Å3_per_atom": 12.36, "density_at_300_K_g_per_cm3": 4.86, "static_bulk_modulus_GPa": 179, "bulk_modulus_at_0_K_GPa": 175, "bulk_modulus_at_300_K_GPa": 172, "heat_capacity_at_constant_pressure_at_300_K_J_per_K_mol_atoms": 20.7, "specific_heat_at_300_K_J_per_g_K": 0.571, "electrons_part_of_heat_capacity_J_per_K_mol_atoms": 0.2, "calculated_wavevectors": [{"at": "q = (1/2, 0, 0)", "modes_as_cm-1_and_gruneisen_parameter": [[108, 1.0], [108, 1.0], [111, 1.1], [111, 1.1], [130, 2.0], [130, 2.0], [130, 2.2], [130, 2.2], [152, 2.4], [152, 2.4], [159, 1.7], [159, 1.7], [167, 2.6], [167, 2.6], [188, 1.76], [188, 1.76], [204, 1.61], [204, 1.61], [221, 2.4], [221, 2.4], [235, 2.67], [235, 2.67], [250, 1.44], [250, 1.44], [263, 0.37], [263, 0.37], [268, 1.81], [268, 1.81], [285, 1.94], [285, 1.94], [303, 1.79], [303, 1.79], [318, 1.3], [318, 1.3], [320, 1.24], [320, 1.24], [330, 0.41], [330, 0.41], [370, 1.4], [370, 1.4], [385, 0.93], [385, 0.93], [396, 1.02], [396, 1.02], [420, 1.08], [420, 1.08], [452, 0.8], [452, 0.8], [542, 1.81], [542, 1.81], [546, 1.94], [546, 1.94], [550, 1.72], [550, 1.72], [557, 1.79], [557, 1.79], [573, 1.63], [573, 1.63], [610, 1.66], [610, 1.66]]}]}, "structure": {"cell": {"a": 5.649, "b": 7.874, "c": 5.497}, "sites": [["Ca", "4c", 0.0514, 0.25, 0.4906], ["Nb", "4a", 0, 0, 0], ["O", "4c", 0.4748, 0.25, 0.5845], ["O", "8d", 0.2044, 0.5444, 0.7001]], "relaxed_in": "r²SCAN", "starting_structure": "a calculated one from the Materials Project"}, "ground_state": {"method": "r²SCAN", "program": "dft", "energy_above_hull_meV_per_atom": 62, "magnetic_order": "none"}, "notes_on_the_results": {"notes": ["The wavevectors were chosen by the learned potentials PET-OMAD and PET-MAD, which give 7.9 and 7.3 × 10⁻⁶/K for the mean coefficient at 300 K, on structures that the potentials relaxed and DFT didn't. In our tests such a set typically missed a denser one's mean coefficient by 1%, and one time in ten by 4%, and an axis by three times as much.", "No mode at these wavevectors has a negative Grüneisen parameter.", "In DFT the crystal has no imaginary mode at the wavevectors that were calculated for these numbers, near the volume that zero-point motion gives it. The electrons are smeared by 0.25 eV, which can hide an instability that comes from states near the Fermi level. The crystal is stable throughout the zone in the learned potentials PET-OMAD, PET-MAD and PET-OMat, on structures that the potentials relaxed and DFT didn't.", "A separate calculation of its harmonic spectrum, by frozen waves, found no imaginary mode at its own wavevectors."]}, "run_times": {"this_property": ["The learned potential PET-OMAD, relaxation, and quasi-harmonic phonons in supercells (20-atom unit cell): 4.8 min on 4 vCPUs (AMD EPYC).", "The learned potential PET-MAD, relaxation, and quasi-harmonic phonons in supercells (20-atom unit cell): 7.5 min on 4 vCPUs (AMD EPYC).", "The learned potential PET-OMat, relaxation, and quasi-harmonic phonons in supercells (20-atom unit cell): 5.0 min on 4 vCPUs (AMD EPYC).", "r²SCAN single point, 30 runs (20 atoms, 150 k-points): 26 to 60 s each on 4 vCPUs (Intel Xeon), summing to 23 min.", "r²SCAN single point, 54 runs (40 atoms, 60 k-points): 24 to 87 s each on 16 vCPUs, summing to 45 min.", "Together these used 15 vCPU-hours."]}}